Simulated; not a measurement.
{"series": "Zn vacancy at the dislocations of ZnSe", "what_changes": "the dislocation", "about": "These values are gathered from the members' own records, and the series may have further members that aren't given here. A pair of members is compared in the methods that have both. The methods disagree on it if two put it in opposite orders, each by more than any stated margin, and it's otherwise too close to tell if one is within that margin. Signs are counted likewise. A percentage is null where the mean size is within the margin. Agreement between methods doesn't show that they're right.", "quantities": [{"quantity": "the binding energy at the best place found, with the Fermi level at mid-gap unless a note says otherwise, in eV (positive for attraction)", "methods_and_checks": ["Plane-wave PAW DFT, on periodic arrays of dislocations 1 to 4 nm apart. r²SCAN relaxed the structures, and the other methods are single points. This kind of calculation missed its small check against measurements. In Si, r²SCAN binds neutral O 44% and neutral B 90% more strongly than measured, and neutral Au 53% more weakly, though measurements average over sites. A weaker check of sites, mostly against images of nitride alloys, passed with 9 of 10: in eight cases in GaN, AlN and diamond (four from one experiment) r²SCAN puts the solute on the observed side of the core, as its size alone would, and in GaN it picks the dislocation that gathers more Al, but not the one that gathers more Mg. Binding energies in other hosts, and the charge levels, are unchecked."], "members": [{"member": "30° Shockley partial (Se core)", "note": "Its charge is 0 at the core and −2 in the perfect crystal. Its record lists doubts.", "r²SCAN": 0.48, "HSE06": 0.84, "dielectric-dependent r²SCAN hybrid": 0.64}, {"member": "30° Shockley partial (Zn core)", "note": "Its charge is −2 at the core and −2 in the perfect crystal. Its record lists doubts."}, {"member": "perfect screw dislocation (glide set)", "note": "Its charge is 0 at the core and −2 in the perfect crystal.", "r²SCAN": 0.67, "HSE06": 1.03, "dielectric-dependent r²SCAN hybrid": 0.84}]}]}